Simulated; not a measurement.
{"formula": "C9H19AlN2", "space_group": "Pmmn", "property": "refractive index and optical absorption", "method": {"name": "r²SCAN+rVV10 by independent particles, moved to HSE06's gap, without excitons, local fields, phonons or spin–orbit coupling", "program": "dft", "known_error": "In our tests on three crystals of molecules or rare-gas atoms the refractive index was 6 to 9% too high, partly because their relaxed cells are denser than the measured ones."}, "notes": ["Local fields, which are strong in a molecule or a molecular ion, would lower the index most along its bonds, and can halve the birefringence.", "The onsets rest on HSE06's gap, which is too narrow in such crystals, and leave out excitons, which lower a real edge and so take back much of that error, or reverse it. In our two tests, that gap lay 0.3 and 0.4 eV above the measured edge of absorption.", "Coordinates of k are in the reciprocal axes of the conventional cell.", "The remaining notes are on the crystal's structure and ground state.", "In a crystal of molecules, the gap in r²SCAN+rVV10 was typically 35 to 45% narrower than by G₀W₀ in our tests."], "values": {"refractive_index_at_long_wavelengths": 1.68, "electronic_permittivity": 2.83, "refractive_index_at_589_nm": 1.73, "refractive_index_at_589_nm_by_polarisation": {"along a": 1.58, "along b": 1.9, "along c": 1.71}, "birefringence_at_long_wavelengths": 0.232, "birefringence_at_589_nm": 0.317, "abbe_number": 14, "onset_of_direct_absorption_at_1_per_μm_eV": 3.28, "onset_above_band_gap_eV": 0.03, "onset_of_direct_absorption_at_10_per_μm_eV": 3.32, "direct_absorption_at_589_nm_per_μm": 0, "efficiency_of_an_ideal_solar_cell_0.5_μm_thick_by_direct_absorption_percent": 2.4}, "structure": {"origin_choice": 2, "cell": {"a": 7.3, "b": 9.036, "c": 7.87}, "sites": [["N", "4e", 0.25, 0.0939, 0.1377], ["H", "2a", 0.25, 0.25, 0.7531], ["H", "4e", 0.25, 0.0072, 0.7242], ["H", "4e", 0.25, 0.5491, 0.3466], ["H", "4f", 0.6022, 0.25, 0.3739], ["H", "8g", 0.0256, 0.1533, 0.5266], ["H", "8g", 0.1296, 0.5924, 0.8825], ["H", "8g", 0.1284, 0.6182, 0.1703], ["Al", "2a", 0.25, 0.25, 0.2997], ["C", "2a", 0.25, 0.25, 0.8904], ["C", "4e", 0.25, 0.1109, 0.9698], ["C", "4e", 0.25, 0.5234, 0.8579], ["C", "4e", 0.25, 0.5553, 0.2082], ["C", "4f", 0.0279, 0.25, 0.4423]], "relaxed_in": "r²SCAN+rVV10", "starting_structure": "a measured one from the Crystallography Open Database"}, "ground_state": {"method": "r²SCAN+rVV10", "program": "dft", "energy_above_hull_meV_per_atom": 139, "magnetic_order": "none"}, "notes_on_the_results": {"notes": ["Every transition is moved up by 0.75 eV, which makes the least direct gap 3.28 eV, as in HSE06. The band gap in HSE06 is 3.25 eV, and without phonons nothing is absorbed between the two.", "The transition across r²SCAN+rVV10's least direct gap, at the zone-boundary point k = (0, 0, 0.5), is weak: its Kane energy 2|p|²/m is 0.84 eV, as a mean over polarisations (0.00 along a, 2.5 along b and 0.00 along c). The first transition at that point whose mean Kane energy is 1 eV or more lies 2.83 eV higher. But absorption is strong just above that gap, so the transition across the least direct gap doesn't describe the edge.", "Some polarisation reaches 1 per μm at 3.28 eV, and each has done so by 5.52 eV. But they don't all reach it at once until 6.37 eV. By axis, it is first reached at 3.48 eV along a, 3.28 eV along b and 5.52 eV along c.", "Up to 10 eV, the mean ε₂, smoothed by 0.1 eV, has peaks of 1.8 at 3.7 eV, 0.75 at 5.0 eV, 3.0 at 6.2 eV and 0.74 at 7.4 eV.", "The remaining notes are on the crystal's structure and ground state.", "Its volume ends 9% smaller than in the measured structure from which it began. The calculation leaves out thermal and zero-point expansion."]}, "run_times": {"this_property": ["HSE06 single point with band energies (62 atoms, 24 k-points, bands at 4 k-points): 55 s on 32 vCPUs (Intel Xeon).", "r²SCAN+rVV10 single point with independent-particle optics (62 atoms, 36 k-points, 204 bands, k·p interpolation between the k-points): 21 s on 16 vCPUs (AMD EPYC).", "r²SCAN+rVV10 single point with independent-particle optics (62 atoms, 36 k-points, 1 k-point for the optics, 83 empty bands): 13 s on 16 vCPUs (AMD EPYC).", "Together these used 38 vCPU-minutes."]}}